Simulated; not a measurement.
{"formula": "MgTaCo2", "space_group": "P4/mmm", "property": "magnetic moments under pressure", "method": {"name": "r²SCAN, from cells of slightly less and more volume with the shape and atoms relaxed, at 0 K", "program": "dft", "known_error": "In our tests of r²SCAN on three strongly magnetic metals, the net moment's fall with pressure was within 12% of the measured one in two of them, but three times too small in YFe₂, and in 29 crystals whose d ln m/d ln V was 1 or more, another meta-GGA found no magnetic order in half, and typically differed by a factor of two in the rest."}, "notes": ["The values leave out spin–orbit coupling.", "The remaining notes are on the crystal's structure and ground state.", "r²SCAN puts the magnetic metals Cr, Fe and Co too low in energy beside many of their compounds, so one that has been made can seem unstable, most of all where that element is among its competing phases.", "r²SCAN can give a metal moments that are too large, or that the real one lacks, and can choose the wrong order."], "values": {"log_moment_slope_with_log_volume": 1.43, "hydrostatic_bulk_modulus_GPa": 111}, "structure": {"cell": {"a": 3.046, "c": 6.278}, "sites": [["Mg", "1a", 0, 0, 0], ["Ta", "1b", 0, 0, 0.5], ["Co", "2h", 0.5, 0.5, 0.2788]], "relaxed_in": "r²SCAN", "starting_structure": "a calculated one from the Alexandria database"}, "ground_state": {"method": "r²SCAN", "program": "dft", "energy_above_hull_meV_per_atom": 7, "magnetic_order": "antiferromagnetic"}, "notes_on_the_results": {"notes": ["With 2% less and more volume (steps of 0.02 in ln V), and the shape and atoms relaxed, in the same magnetic order, the pressure changes by +2.29 and −2.16 GPa, which is a bulk modulus of 111 GPa. Each 1% of volume changes a by 0.26% and c by 0.48%.", "The integral of the spin density's size, which is 0.76 μB per atom, changes by −3.01% when squeezed and by +2.72% when stretched, so d ln m/d ln V is 1.43."]}, "run_times": {"this_property": ["r²SCAN relaxation in a fixed cell, 5 runs (8 atoms, 768 k-points, spin-polarised): from 6 s (1 step) to 16 s (3 steps) on 16 vCPUs, summing to 59 s."]}}